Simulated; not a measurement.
{"formula": "Sr2NpTiO6", "space_group": "C2/m", "property": "Mössbauer parameters", "of": {"nucleus": "237Np"}, "method": {"name": "r²SCAN", "program": "dft", "known_error": "In our tests its isomer shifts missed 6 measured ones by 6 mm/s on average, of a range of 92."}, "notes": ["The parameters are for atoms at rest. They are calculated with harder PAW data than usual. Velocities are for the γ ray of 59.54 keV. They are calculated without the U, on the structure and in the magnetic order that r²SCAN+U gave. The coupling is eQVzz, for the ground level's tabulated quadrupole moment Q of +3886 mb (Stone, IAEA, INDC(NDS)-0833, 2021).", "The isomer shift is against NpAl₂, from the density at the nucleus by a straight line that is fitted to the measured shifts of 6 sites. So few sites, of which only one is in a metal, make the known error itself unsure. The one of Np(VI) was missed by 16 mm/s when it was left out of the fit. We haven't compared this nucleus's calculated couplings with measured ones.", "Spin–orbit coupling is left out, which can move the gradients at and beside Np. In our tests it moved some heavy elements' by next to nothing, and Bi's in Bi₂Se₃ by over half.", "The gradients are those of the magnetic state, whose order, uneven filling of the orbitals or slight distortion can give a site a gradient or an asymmetry that the structure's symmetry forbids.", "The remaining notes are on the crystal's structure and ground state.", "The ground state's moments on neptunium are the spins alone, without the orbital moments that spin–orbit coupling brings. The real moments on neptunium, and their order, may be quite different, or they may vanish.", "With spin–orbit coupling a gap in r²SCAN+U is usually too narrow, so it needn't be nearer the real one than the gap without.", "r²SCAN+U can choose the wrong magnetic order, or give one to a crystal that really has none."], "caution": "The crystal's structure or ground state is in some doubt; see the notes after the results.", "structure": {"cell": {"a": 9.992, "b": 5.81, "c": 5.862, "beta": 124.98}, "sites": [["Sr", "4i", 0.2472, 0, 0.7351], ["Np", "2a", 0, 0, 0], ["Ti", "2d", 0, 0.5, 0.5], ["O", "4i", 0.2659, 0, 0.1816], ["O", "8j", 0.047, 0.2622, 0.3138]], "relaxed_in": "r²SCAN+U (U = 1 eV on Np and 1.4 eV on Ti)", "starting_structure": "a calculated one from the Open Quantum Materials Database"}, "values": {"sites": {"Np": {"isomer_shift_mm_per_s": -13, "quadrupole_coupling_mm_per_s": null}}}, "ground_state": {"method": "r²SCAN+U", "program": "dft", "energy_above_hull_meV_per_atom": 54, "magnetic_order": "antiferromagnetic"}, "notes_on_the_results": {"notes": ["At Np the calculation gives a quadrupole coupling eQVzz of −30.68 mm/s, from Vzz = −15.7 at 47° to its shortest bond (to O) and η = 0.45, with Vzz in 10²¹ V/m².", "No quadrupole coupling is given as a value, since the f shell may be partly filled, and this calculation can't be relied on for which of its orbitals are filled.", "No hyperfine field is given, since at Np it usually comes mostly from the 5f electrons' orbital moment, which needs spin–orbit coupling.", "The remaining notes are on the crystal's structure and ground state.", "The crystal's relaxation began in space group P-1 with 10 atoms in the primitive cell, and ended within 0.03 Å of the higher symmetry of space group C2/m.", "The electrons with a U may settle in several states, and this is the lowest that a search found in this cell."]}, "run_times": {"this_property": ["r²SCAN single point, 2 runs (20 atoms, spin-polarised): 27 s (32 k-points) and 2.1 min (168 k-points) on 16 vCPUs (Intel Xeon).", "r²SCAN single point with electric field gradients (20 atoms, 168 k-points, spin-polarised, 800 eV cutoff): 8.2 min on 16 vCPUs (Intel Xeon).", "Together these used 2.9 vCPU-hours."]}}